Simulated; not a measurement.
{"formula": "YVFe4", "space_group": "F-43m", "property": "optical response and colour of a metal", "method": {"name": "r²SCAN", "program": "dft", "known_error": "In our tests on 21 metals, its reflectance near 633 nm missed the measured one by 4 percentage points in the median, but by 19 to 28 in copper, TiN and AuAl₂, and in an earlier test by 38 in VN."}, "notes": ["The spectrum is that of independent particles, without local fields or spin–orbit coupling. The free electrons' damping isn't calculated, but taken as 0.1 eV. The transitions between bands are smeared by 0.1 eV, and their lifetimes, which would smooth peaks and dips, are left out.", "A reflectance is a flat surface's at normal incidence, and the colour is that of its mirror reflection in daylight. They and ε are means over polarisations. The film is free-standing and has that mean ε, and the sunlight is AM1.5G. The sphere is far smaller than the wavelength, and a value for a range is a mean over photon energy.", "These are the figures of the magnetic order that is given, and can change much with that order. The plasma energy and colour can be far off if the moments are false.", "The lowest plasmon is taken as the first energy at which ε₁ rises through zero with an ε₂ under 2, or under 5 if that zero is sharp. The strongest peak of energy loss can lie far higher. Over 8 eV ε₁ often grazes zero, so the plasmon can be many eV wide, and another zero could have counted. Its energy hasn't been tested against measurement.", "The remaining notes are on the crystal's structure and ground state.", "r²SCAN puts the magnetic metals Cr, Fe and Co too low in energy beside many of their compounds, so one that has been made can seem unstable, most of all where that element is among its competing phases.", "r²SCAN can give a metal moments that are too large, or that the real one lacks, and can choose the wrong order."], "values": {"unscreened_plasma_energy_of_free_electrons_eV": 3.51, "lowest_plasmon_eV": 8.88, "interband_onset_eV": null, "reflectance_percent": {"450 nm": 56, "550 nm": 62, "633 nm": 65, "650 nm": 64}, "permittivity_at_633_nm": {"ε1": -8.3, "ε2": 28}, "interband_ε2": {"0.5 eV": 32, "0.75 eV": 38, "1 eV": 52, "1.25 eV": 40, "1.5 eV": 37, "2 eV": 26, "3 eV": 13, "5 eV": 6.7}, "plasmonic_quality_−ε1/ε2_at_633_nm": 0.3, "colour_CIELAB": {"L*": 83, "a*": 1, "b*": 6, "C*": 6}, "sunlight_absorbed_by_an_opaque_piece_percent": 38, "daylight_through_a_10_nm_film_percent": 21, "absorption_of_a_small_sphere_in_water_um2_per_um3": {"400 to 700 nm": 15, "700 to 1350 nm": 3.5}, "mean_interband_ε2_from_800_to_2500_nm": 41}, "structure": {"cell": {"a": 7.087}, "sites": [["Y", "4a", 0, 0, 0], ["V", "4c", 0.25, 0.25, 0.25], ["Fe", "16e", 0.6242, 0.6242, 0.6242]], "relaxed_in": "r²SCAN", "starting_structure": "a calculated one from the Alexandria database"}, "ground_state": {"method": "r²SCAN", "program": "dft", "energy_above_hull_meV_per_atom": 115, "magnetic_order": "ferrimagnetic"}, "notes_on_the_results": {"notes": ["The mean ε₁ first rises through zero at 0.55 eV, but with an ε₂ of 37 that is too damped to count as a plasmon. The lowest zero that is sharp, or has little loss, is the plasmon at 8.88 eV.", "Up to 8 eV, the mean ε₂ of the transitions between bands has a local peak of 52 at 1.0 eV. It is already over 1 at 0.3 eV, the lowest energy that is looked at, so no onset is given. A clear window, in which it stays under 1 just above the plasmon, is looked for only where the plasmon lies under 5 eV.", "The absorption of a small sphere of it in water has no strong, clear peak between 0.5 and 5 eV, but rises to 74 μm² per μm³ by 5 eV. The sphere's plasmon needs ε₁ near −3.5 and a small ε₂."]}, "run_times": {"this_property": ["r²SCAN single point with independent-particle optics (6 atoms, 1,024 k-points, 108 bands, k·p interpolation between the k-points, spin-polarised): 1.7 min on 4 vCPUs (Intel Xeon)."]}}